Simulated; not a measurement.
{"formula": "Y4CrOS6", "space_group": "Pmn2_1", "property": "refractive index and optical absorption", "method": {"name": "r²SCAN by independent particles, moved to HSE06's gap, without excitons, local fields, phonons or spin–orbit coupling", "program": "dft", "known_error": "We have no test on magnets, and in our tests on 54 other crystals with direct gaps over 1.2 eV, it missed the refractive index measured below the gap by 3% on average."}, "notes": ["HSE06 can hold up moments and open a false gap in a compound that is really a metal, as many with one d electron or a mixed valence are.", "The onsets share the error of HSE06's gap. In our tests on 44 magnetic insulators of 3d metals, HSE06 missed the measured gap, mostly an edge of absorption, by 0.7 eV on average, and was usually too wide.", "The remaining notes are on the crystal's structure and ground state.", "r²SCAN can choose the wrong magnetic order, or give one to a crystal that really has none.", "r²SCAN puts the magnetic metals Cr, Fe and Co too low in energy beside many of their compounds, so this crystal's energy above the hull may be too high."], "caution": "Some of these results are doubtful; see the notes after them.", "structure": {"cell": {"a": 9.067, "b": 15.716, "c": 6.538}, "sites": [["Y", "2a", 0, 0.0496, 0], ["Y", "2a", 0, 0.45, 0.4601], ["Y", "2a", 0, 0.5836, 0.9908], ["Y", "2a", 0, 0.8996, 0.5306], ["Y", "4b", 0.1999, 0.6506, 0.4628], ["Y", "4b", 0.2072, 0.8545, 0.9946], ["Cr", "2a", 0, 0.252, 0.8199], ["Cr", "2a", 0, 0.2531, 0.3192], ["O", "2a", 0, 0.5823, 0.3333], ["O", "2a", 0, 0.9162, 0.8688], ["S", "2a", 0, 0.1256, 0.6175], ["S", "2a", 0, 0.3772, 0.0533], ["S", "2a", 0, 0.7171, 0.7374], ["S", "2a", 0, 0.7779, 0.2473], ["S", "4b", 0.1858, 0.1873, 0.0983], ["S", "4b", 0.187, 0.3113, 0.5658], ["S", "4b", 0.1942, 0.9818, 0.2902], ["S", "4b", 0.2008, 0.5176, 0.7358]], "relaxed_in": "r²SCAN", "starting_structure": "a guess, made by putting other elements into another crystal's structure, and relaxing or resizing it with learned potentials"}, "values": {"refractive_index_at_long_wavelengths": 2.48, "electronic_permittivity": 6.16, "refractive_index_at_589_nm": 2.63, "refractive_index_at_589_nm_by_polarisation": {"along a": 2.59, "along b": 2.61, "along c": 2.69}, "birefringence_at_long_wavelengths": 0.068, "birefringence_at_589_nm": 0.101, "abbe_number": null, "onset_of_direct_absorption_at_1_per_μm_eV": 2.22, "onset_above_band_gap_eV": 0.21, "onset_of_direct_absorption_at_10_per_μm_eV": 3.65, "direct_absorption_at_589_nm_per_μm": 0, "efficiency_of_an_ideal_solar_cell_0.5_μm_thick_by_direct_absorption_percent": 8.0}, "ground_state": {"method": "r²SCAN", "program": "dft", "energy_above_hull_meV_per_atom": 60, "magnetic_order": "ferrimagnetic"}, "notes_on_the_results": {"notes": ["Every transition is moved up by 1.49 eV, which makes the least direct gap 2.17 eV, as in HSE06. The band gap in HSE06 is 2.01 eV, and without a phonon or the flip of a spin nothing is absorbed between the two.", "The transition across r²SCAN's least direct gap, at Γ, is forbidden or nearly so: its Kane energy 2|p|²/m is under 0.01 eV. The first transition at that point whose mean Kane energy is 1 eV or more lies 2.52 eV higher.", "The polarisations' onsets lie close together: their spread, from where one reaches 1 per μm to where all do, is 0.02 eV.", "Up to 9 eV, the mean ε₂, smoothed, has peaks of 0.31 at 2.3 eV, 0.71 at 2.9 eV and 11 at 6.6 eV.", "The mean index rises by 0.0856 from 656 to 486 nm, for an Abbe number of 19.1, which doesn't count, since the crystal absorbs at or near those wavelengths.", "Sunlight (AM1.5G) offers 14.4 mA/cm² above the band gap of 2.01 eV, of which a film 500 nm thick on a mirror, with no reflection at its front, absorbs 5.2 by direct transitions. With only the radiative loss of a perfect absorber with that gap, a film's efficiency would be 8.0%. That is as uncertain as the absorption near the edge.", "The shift exceeds the gap that it corrects, so the strength of the absorption near the edge is uncertain. Where that absorption is strong, the index is uncertain too, even at long wavelengths. In a magnet one shift for all transitions is crude, and those within an ion's own shell, which colour many such crystals, are missing.", "The remaining notes are on the crystal's structure and ground state.", "The crystal's relaxation began in space group P6_3mc with 24 atoms in the primitive cell, and didn't keep that symmetry.", "Its opposed Cr moments are equal, as in an antiferromagnet, and it counts as ferrimagnetic only because no symmetry relates their sites.", "Against the structure on which the magnetic orders were first compared, the lowest one's relaxation shifts atoms by up to 0.30 Å.", "Without a U, the gap in r²SCAN of a compound with moments on an open d shell can be several times too narrow."]}, "run_times": {"this_property": ["HSE06 single point with band energies (48 atoms, 8 k-points, bands at 5 k-points, spin-polarised): 3.2 min on 32 vCPUs (AMD EPYC).", "r²SCAN single point with independent-particle optics, 2 runs (48 atoms, 40 k-points, spin-polarised): 3.3 min (1 k-point for the optics, 166 empty bands) and 83 min (280 empty bands) on 16 vCPUs (AMD EPYC).", "Together these used 25 vCPU-hours."]}}